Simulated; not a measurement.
{"formula": "HfMnZn17", "space_group": "R3m", "property": "electric field gradients and quadrupole couplings", "method": {"name": "r²SCAN", "program": "dft", "known_error": "In our tests on 74 crystals, none a known magnet or with a U, 83 quadrupole couplings lay typically 10% from the measured ones, but small ones can be far off, and in four salts with nearly degenerate d orbitals Fe's Mössbauer splittings were mostly 1.6 to 3 times too large."}, "notes": ["The gradients are for atoms at rest. Vzz is the tensor's principal value of largest size. A coupling is the size of eQVzz/h, for the isotope's tabulated quadrupole moment Q (Stone, IAEA, INDC(NDS)-0833, 2021). A site's number counts its element's sites in the structure's order.", "Spin–orbit coupling is left out, which can move the gradients at and beside Hf. In our tests it moved some heavy elements' by next to nothing, and Bi's in Bi₂Se₃ by over half.", "The gradients are those of the magnetic state, whose order, uneven filling of the orbitals or slight distortion can give a site a gradient or an asymmetry that the structure's symmetry forbids. Where it makes a site's atoms differ, the largest is given. An NQR line leaves out the hyperfine field of that order, which would split it.", "The remaining notes are on the crystal's structure and ground state.", "r²SCAN can give a metal moments that are too large, or that the real one lacks, and can choose the wrong order."], "caution": "Some of these results are doubtful; see the notes after them.", "values": {"sites": {"Hf": {"Vzz_1e21_V_per_m2": 4.61, "asymmetry": 0.0, "isotope": "177Hf", "quadrupole_coupling_size_MHz": 376, "highest_NQR_line_MHz": 80.6}, "Mn": {"Vzz_1e21_V_per_m2": 2.86, "asymmetry": 0.0, "Vzz_axis": "along c", "isotope": "55Mn", "quadrupole_coupling_size_MHz": 22.8, "highest_NQR_line_MHz": 6.84}, "Zn1": {"Vzz_1e21_V_per_m2": 0.0}, "Zn2": {"Vzz_1e21_V_per_m2": -3.39, "asymmetry": 0.0, "isotope": "67Zn", "quadrupole_coupling_size_MHz": 9.99, "highest_NQR_line_MHz": 3.0}, "Zn3": {"Vzz_1e21_V_per_m2": 2.09, "asymmetry": 0.6, "isotope": "67Zn", "quadrupole_coupling_size_MHz": 6.18, "highest_NQR_line_MHz": 1.75}, "Zn4": {"Vzz_1e21_V_per_m2": -0.71, "asymmetry": 0.98, "isotope": "67Zn", "quadrupole_coupling_size_MHz": 2.08, "highest_NQR_line_MHz": 0.553}, "Zn5": {"Vzz_1e21_V_per_m2": 2.37, "asymmetry": 0.14, "isotope": "67Zn", "quadrupole_coupling_size_MHz": 6.98, "highest_NQR_line_MHz": 2.08}, "Zn6": {"Vzz_1e21_V_per_m2": 3.74, "asymmetry": 0.6, "isotope": "67Zn", "quadrupole_coupling_size_MHz": 11.0, "highest_NQR_line_MHz": 3.11}}}, "structure": {"cell": {"a": 8.652, "c": 12.966}, "sites": [["Hf", "3a", 0, 0, -0.0008], ["Mn", "3a", 0, 0, 0.2769], ["Zn", "3a", 0, 0, 0.5657], ["Zn", "3a", 0, 0, 0.7667], ["Zn", "9b", 0.1601, 0.8399, 0.1522], ["Zn", "9b", 0.168, 0.832, 0.502], ["Zn", "9b", 0.1691, 0.8309, 0.8409], ["Zn", "18c", 0.0244, 0.3509, 0.3314]], "relaxed_in": "r²SCAN", "starting_structure": "a calculated one from the Alexandria database"}, "ground_state": {"method": "r²SCAN", "program": "dft", "energy_above_hull_meV_per_atom": 37, "magnetic_order": "ferromagnetic"}, "notes_on_the_results": {"notes": ["By Löwdin's projections, Mn's d orbitals hold 5.59 electrons, and dxy + dx²−y² − (dxz + dyz)/2 − dz² is +0.05, with z along the axis of Vzz. These counts move charge from anions to cations, so they compare only between sites with like neighbours, and to about 0.03 electron. A positive imbalance makes Vzz more positive, but uneven p orbitals, which aren't counted, often outweigh it.", "At Zn1, Vzz is under 0.005 in size, and is counted as zero.", "At Hf, Zn2, Zn3, Zn4, Zn5 and Zn6, a coarser mesh of k-points may change the gradient by up to a quarter, or by 0.04 × 10²¹ V/m² where it is small.", "Where the asymmetry is near 1, Vzz's sign and axis say little."]}, "run_times": {"this_property": ["r²SCAN single point with electric field gradients, 2 runs (19 atoms, spin-polarised): 2.3 min (400 k-points) and 3.1 min (704 k-points) on 16 vCPUs (Intel Xeon).", "r²SCAN single point (19 atoms, 8×8×8 k-mesh, spin-polarised): 3.4 min on 16 vCPUs (Intel Xeon).", "Together these used 2.4 vCPU-hours."]}}